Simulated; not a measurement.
{"formula": "Ba2NiSi3", "space_group": "Fmmm", "property": "orbital make-up of the electronic states", "method": {"name": "r²SCAN, with Löwdin's projections of the states", "program": "our DFT code", "known_error": "In our tests on 61 crystals, our DFT code and VASP agreed within 0.05 eV on a centre and 1 point on a share nine times in ten, but another choice of orbitals often changes a share by 10 to 60% of itself, and typically moves a centre by 0.1 eV, or by 0.3 for an early metal's d and 0.7 for a metal's p."}, "notes": ["Our DFT code projects the states on free atoms' orbitals, made orthogonal by Löwdin's method, and our own script averages over energy, so counts and shares are approximate.", "A shell's centre is the mean energy of the middle 80% of its filled states, over all its element's atoms, and its marks are the means around their 10% and 90% points. Its count includes its share of the bonds, so a formally empty shell has one too.", "Energies are from the Fermi level, and states are counted down to −12 eV, or −17 for Ba 5p and Si 3p. A shell may have gaps between its marks, so its centre is a mean and needn't be a level. Weight in a distant band can pull a mark far out, and the centre too.", "Densities of states are of both spins, and are converged to about 5%, except beside narrow peaks and in dips. Those at the Fermi level are averaged over about 0.1 eV, so beside a steep edge they take in its tail.", "The rest of the states lies in shells that aren't named, such as most elements' outer s, or in no orbital, as between the atoms. Most metals' empty p shells aren't projected on, so their neighbours' counts and shares take in part of that weight.", "The empty d shell of Ba is projected on for the shares, and not for the counts.", "The d shell of Ba is wide enough to take in part of the neighbours' states, so its weight at the Fermi level can be too high.", "These states are calculated without spin–orbit coupling, which would split Ba 5p."], "caution": "The crystal's structure or ground state is in some doubt; see the notes after the results.", "structure": {"cell": {"a": 8.231, "b": 10.093, "c": 14.258}, "sites": [["Ba", "8f", 0.25, 0.25, 0.25], ["Ba", "8h", 0, 0.2487, 0], ["Ni", "8i", 0, 0, 0.333], ["Si", "8i", 0, 0, 0.1712], ["Si", "16n", 0.2424, 0, 0.4144]], "relaxed_in": "r²SCAN", "starting_structure": "a calculated one from the Alexandria database"}, "values": {"filled_shells": {"Ba 5p": {"electrons_per_atom": 6.0, "centre_eV": -13.45, "lower_mark_eV": -13.9, "upper_mark_eV": -12.6}, "Ni 3d": {"electrons_per_atom": 9.0, "centre_eV": -1.53, "lower_mark_eV": -2.6, "upper_mark_eV": -0.7}, "Si 3p": {"electrons_per_atom": 3.4, "centre_eV": -2.51, "lower_mark_eV": -6.9, "upper_mark_eV": -0.5}}, "states_at_the_fermi_level_per_eV_per_atom": 0.7, "mean_states_per_eV_per_atom_in_ranges_from_the_fermi_level": {"−1.5 to 0 eV": 1.0, "−0.3 to 0 eV": 0.61, "0 to 0.3 eV": 0.51, "0 to 1.5 eV": 0.41}, "shares_at_the_fermi_level_percent": {"Si 3p": 41, "Ba 5d": 29, "Ni 3d": 23, "the rest": 7}, "states_at_the_fermi_level_per_eV_per_atom_of_its_element": {"Ba 5d": 0.6, "Ni 3d": 0.95, "Si 3p": 0.58}}, "ground_state": {"method": "r²SCAN", "program": "our DFT code", "energy_above_hull_meV_per_atom": 71, "magnetic_order": "none"}, "notes_on_the_results": {"notes": ["Within 1.5 eV of the Fermi level the density of states, per eV and atom and averaged over about 0.1 eV, is highest (1.84) at −1.35 eV. It stays above half of that from −1.53 to −0.73 eV, which reaches beyond those 1.5 eV. Within 1.5 eV of the Fermi level it is lowest (0.29) at the upper end of that range.", "The remaining notes are on the crystal's structure and ground state.", "Another structure of this formula, a measured one (COD 4116209) in space group P-62m, lies 69 meV per atom below the crystal."]}, "run_times": {"this_property": ["Our DFT code, r²SCAN single point with density of states, 2 runs (12 atoms, 6×6×6 k-mesh, 11×11×11 k-mesh for the density of states): 33 to 71 s each on 16 vCPUs (Intel Xeon).", "Of these, the runs added for the analysis of the shells (methods run: r²SCAN) used 19 vCPU-minutes.", "Of these, the runs added for the analysis of the Fermi level (methods run: r²SCAN) used 8.8 vCPU-minutes.", "A calculation may also rest on runs that weren't added for it."]}}